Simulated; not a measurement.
{"series": "Core levels after adsorption of triazole on metals with adsorbed O", "what_changes": "the metal, with its usual cover of O", "about": "These values are gathered from the members' own records, and the series may have further members that aren't given here. A pair of members is compared in the methods that have both. The methods disagree on it if two put it in opposite orders, each by more than any stated margin, and it's otherwise too close to tell if one is within that margin. Signs are counted likewise. A percentage is null where the mean size is within the margin. Agreement between methods doesn't show that they're right.", "quantities": [{"quantity": "N 1s binding energy from the Fermi level, in eV", "methods_and_checks": ["Plane-wave PAW DFT in VASP 6.6.1, as the difference of total energies with and without a core hole, corrected on a surface for the hole's periodic images. Each functional takes the same structure, which r²SCAN+rVV10 in our DFT code relaxed, mostly from a learned potential's proposal. Each element's binding energies are tied to one measured line, so the functionals' agreement on their size shows little, and it's their changes between members that test them. The runs have a frozen core, and on our test molecules r²SCAN's 2p shifts of Al, Si, P and S were on average 6 to 7% larger than all-electron PySCF's, by up to 0.6 eV, and some metals' were off by as large a share or more. A small shift whose initial- and final-state parts nearly cancel can be off by a larger one. A member with unlike atoms of an element gives the sort that its note names. Unless the quantity names an element, that atom can be of another element from one member to the next, as the one that binds comes first. Outside metals each face has its own zero, its vacuum level, so a change of binding energy between faces includes that of their potentials, and spectra wouldn't show it as it stands. Members can differ in their site and coverage, and their own records have the known errors."], "members": [{"member": "Mo(110), with half a layer of O in threefold hollows (2×1)", "note": "1s of N in triazole, bonded to C and N, and to Mo of the surface; its sort is unchecked against measurements", "r²SCAN": 400.3, "RPBE": 400.21, "PBEsol": 400.36}, {"member": "Ru(0001), with a quarter layer of O in hcp hollows (2×2)", "note": "1s of N in triazole, bonded to C and N, and to Ru of the surface; its sort is unchecked against measurements", "r²SCAN": 400.08, "RPBE": 400.03, "PBEsol": 400.16}], "agreement": {"margin": 0.1, "all methods": {"on_each_member's_sign": {"agree": 2, "disagree": 0}, "on_each_pair's_order": {"agree": 1, "disagree": 0}}, "RPBE against r²SCAN": {"on_each_member's_sign": {"agree": 2, "disagree": 0}, "on_each_pair's_order": {"agree": 1, "disagree": 0}, "mean_difference": -0.07, "mean_absolute_difference_as_percent_of_the_mean_size": 0.0, "mean_absolute_difference_in_changes_between_members_as_percent_of_their_mean_size": 18.2}, "PBEsol against r²SCAN": {"on_each_member's_sign": {"agree": 2, "disagree": 0}, "on_each_pair's_order": {"agree": 1, "disagree": 0}, "mean_difference": 0.07, "mean_absolute_difference_as_percent_of_the_mean_size": 0.0, "mean_absolute_difference_in_changes_between_members_as_percent_of_their_mean_size": 9.1}}}, {"quantity": "shift from free triazole's N bonded to C and N, in eV", "methods_and_checks": ["Plane-wave PAW DFT in VASP 6.6.1, as the difference of total energies with and without a core hole, corrected on a surface for the hole's periodic images. Each functional takes the same structure, which r²SCAN+rVV10 in our DFT code relaxed, mostly from a learned potential's proposal. Each element's binding energies are tied to one measured line, so the functionals' agreement on their size shows little, and it's their changes between members that test them. The runs have a frozen core, and on our test molecules r²SCAN's 2p shifts of Al, Si, P and S were on average 6 to 7% larger than all-electron PySCF's, by up to 0.6 eV, and some metals' were off by as large a share or more. A small shift whose initial- and final-state parts nearly cancel can be off by a larger one. A member with unlike atoms of an element gives the sort that its note names. Unless the quantity names an element, that atom can be of another element from one member to the next, as the one that binds comes first. Outside metals each face has its own zero, its vacuum level, so a change of binding energy between faces includes that of their potentials, and spectra wouldn't show it as it stands. Members can differ in their site and coverage, and their own records have the known errors."], "members": [{"member": "Mo(110), with half a layer of O in threefold hollows (2×1)", "note": "1s of N in triazole, bonded to C and N, and to Mo of the surface; counted from free triazole's N bonded to C and N; its sort is unchecked against measurements", "r²SCAN": -0.4, "RPBE": -0.58, "PBEsol": -0.4}, {"member": "Ru(0001), with a quarter layer of O in hcp hollows (2×2)", "note": "1s of N in triazole, bonded to C and N, and to Ru of the surface; counted from free triazole's N bonded to C and N; its sort is unchecked against measurements", "r²SCAN": -0.51, "RPBE": -0.65, "PBEsol": -0.45}], "agreement": {"margin": 0.1, "all methods": {"on_each_member's_sign": {"agree": 2, "disagree": 0}, "on_each_pair's_order": {"agree": 0, "disagree": 0, "too_close_to_tell": 1}}, "RPBE against r²SCAN": {"on_each_member's_sign": {"agree": 2, "disagree": 0}, "on_each_pair's_order": {"agree": 0, "disagree": 0, "too_close_to_tell": 1}, "mean_difference": -0.16, "mean_absolute_difference_as_percent_of_the_mean_size": 35.2, "mean_absolute_difference_in_changes_between_members_as_percent_of_their_mean_size": 36.4}, "PBEsol against r²SCAN": {"on_each_member's_sign": {"agree": 2, "disagree": 0}, "on_each_pair's_order": {"agree": 0, "disagree": 0, "too_close_to_tell": 1}, "mean_difference": 0.03, "mean_absolute_difference_as_percent_of_the_mean_size": 6.6, "mean_absolute_difference_in_changes_between_members_as_percent_of_their_mean_size": 54.5}}}, {"quantity": "C 1s binding energy from the Fermi level, in eV", "methods_and_checks": ["Plane-wave PAW DFT in VASP 6.6.1, as the difference of total energies with and without a core hole, corrected on a surface for the hole's periodic images. Each functional takes the same structure, which r²SCAN+rVV10 in our DFT code relaxed, mostly from a learned potential's proposal. Each element's binding energies are tied to one measured line, so the functionals' agreement on their size shows little, and it's their changes between members that test them. The runs have a frozen core, and on our test molecules r²SCAN's 2p shifts of Al, Si, P and S were on average 6 to 7% larger than all-electron PySCF's, by up to 0.6 eV, and some metals' were off by as large a share or more. A small shift whose initial- and final-state parts nearly cancel can be off by a larger one. A member with unlike atoms of an element gives the sort that its note names. Unless the quantity names an element, that atom can be of another element from one member to the next, as the one that binds comes first. Outside metals each face has its own zero, its vacuum level, so a change of binding energy between faces includes that of their potentials, and spectra wouldn't show it as it stands. Members can differ in their site and coverage, and their own records have the known errors."], "members": [{"member": "Mo(110), with half a layer of O in threefold hollows (2×1)", "note": "1s of C in triazole, bonded to H and 2 N; the mean of 1 at 285.81 and 1 at 286.24 in r²SCAN; its sort is unchecked against measurements", "r²SCAN": 286.02, "RPBE": 285.9, "PBEsol": 285.97}, {"member": "Ru(0001), with a quarter layer of O in hcp hollows (2×2)", "note": "1s of C in triazole, bonded to H and 2 N; the mean of 1 at 285.56 and 1 at 286.12 in r²SCAN; its sort is unchecked against measurements", "r²SCAN": 285.84, "RPBE": 285.75, "PBEsol": 285.8}], "agreement": {"margin": 0.1, "all methods": {"on_each_member's_sign": {"agree": 2, "disagree": 0}, "on_each_pair's_order": {"agree": 1, "disagree": 0}}, "RPBE against r²SCAN": {"on_each_member's_sign": {"agree": 2, "disagree": 0}, "on_each_pair's_order": {"agree": 1, "disagree": 0}, "mean_difference": -0.105, "mean_absolute_difference_as_percent_of_the_mean_size": 0.0, "mean_absolute_difference_in_changes_between_members_as_percent_of_their_mean_size": 16.7}, "PBEsol against r²SCAN": {"on_each_member's_sign": {"agree": 2, "disagree": 0}, "on_each_pair's_order": {"agree": 1, "disagree": 0}, "mean_difference": -0.045, "mean_absolute_difference_as_percent_of_the_mean_size": 0.0, "mean_absolute_difference_in_changes_between_members_as_percent_of_their_mean_size": 5.6}}}, {"quantity": "shift from free triazole's C bonded to H and 2 N, in eV", "methods_and_checks": ["Plane-wave PAW DFT in VASP 6.6.1, as the difference of total energies with and without a core hole, corrected on a surface for the hole's periodic images. Each functional takes the same structure, which r²SCAN+rVV10 in our DFT code relaxed, mostly from a learned potential's proposal. Each element's binding energies are tied to one measured line, so the functionals' agreement on their size shows little, and it's their changes between members that test them. The runs have a frozen core, and on our test molecules r²SCAN's 2p shifts of Al, Si, P and S were on average 6 to 7% larger than all-electron PySCF's, by up to 0.6 eV, and some metals' were off by as large a share or more. A small shift whose initial- and final-state parts nearly cancel can be off by a larger one. A member with unlike atoms of an element gives the sort that its note names. Unless the quantity names an element, that atom can be of another element from one member to the next, as the one that binds comes first. Outside metals each face has its own zero, its vacuum level, so a change of binding energy between faces includes that of their potentials, and spectra wouldn't show it as it stands. Members can differ in their site and coverage, and their own records have the known errors."], "members": [{"member": "Mo(110), with half a layer of O in threefold hollows (2×1)", "note": "1s of C in triazole, bonded to H and 2 N; the mean of 1 at -1.21 and 1 at -1.43 in r²SCAN; counted from free triazole's C bonded to H and 2 N (the one at 292.12 eV in r²SCAN, 1.32 and 1.36 Å from its heavy neighbours) and free triazole's C bonded to H and 2 N (the one at 292.76 eV in r²SCAN, 1.32 and 1.34 Å from its heavy neighbours); its sort is unchecked against measurements", "r²SCAN": -1.32, "RPBE": -1.48, "PBEsol": -1.34}, {"member": "Ru(0001), with a quarter layer of O in hcp hollows (2×2)", "note": "1s of C in triazole, bonded to H and 2 N; the mean of 1 at -1.35 and 1 at -1.43 in r²SCAN; counted from free triazole's C bonded to H and 2 N (the one at 292.12 eV in r²SCAN, 1.32 and 1.36 Å from its heavy neighbours) and free triazole's C bonded to H and 2 N (the one at 292.76 eV in r²SCAN, 1.32 and 1.34 Å from its heavy neighbours); its sort is unchecked against measurements", "r²SCAN": -1.39, "RPBE": -1.51, "PBEsol": -1.36}], "agreement": {"margin": 0.1, "all methods": {"on_each_member's_sign": {"agree": 2, "disagree": 0}, "on_each_pair's_order": {"agree": 0, "disagree": 0, "too_close_to_tell": 1}}, "RPBE against r²SCAN": {"on_each_member's_sign": {"agree": 2, "disagree": 0}, "on_each_pair's_order": {"agree": 0, "disagree": 0, "too_close_to_tell": 1}, "mean_difference": -0.14, "mean_absolute_difference_as_percent_of_the_mean_size": 10.3, "mean_absolute_difference_in_changes_between_members_as_percent_of_their_mean_size": null}, "PBEsol against r²SCAN": {"on_each_member's_sign": {"agree": 2, "disagree": 0}, "on_each_pair's_order": {"agree": 0, "disagree": 0, "too_close_to_tell": 1}, "mean_difference": 0.005, "mean_absolute_difference_as_percent_of_the_mean_size": 1.8, "mean_absolute_difference_in_changes_between_members_as_percent_of_their_mean_size": null}}}, {"quantity": "shift from free triazole's N bonded to H, C and N, in eV", "methods_and_checks": ["Plane-wave PAW DFT in VASP 6.6.1, as the difference of total energies with and without a core hole, corrected on a surface for the hole's periodic images. Each functional takes the same structure, which r²SCAN+rVV10 in our DFT code relaxed, mostly from a learned potential's proposal. Each element's binding energies are tied to one measured line, so the functionals' agreement on their size shows little, and it's their changes between members that test them. The runs have a frozen core, and on our test molecules r²SCAN's 2p shifts of Al, Si, P and S were on average 6 to 7% larger than all-electron PySCF's, by up to 0.6 eV, and some metals' were off by as large a share or more. A small shift whose initial- and final-state parts nearly cancel can be off by a larger one. A member with unlike atoms of an element gives the sort that its note names. Unless the quantity names an element, that atom can be of another element from one member to the next, as the one that binds comes first. Outside metals each face has its own zero, its vacuum level, so a change of binding energy between faces includes that of their potentials, and spectra wouldn't show it as it stands. Members can differ in their site and coverage, and their own records have the known errors."], "members": [{"member": "Mo(110), with half a layer of O in threefold hollows (2×1)", "note": "1s of N in triazole, bonded to H, C and N; counted from free triazole's N bonded to H, C and N; its sort is unchecked against measurements", "r²SCAN": -1.38, "RPBE": -1.56, "PBEsol": -1.43}, {"member": "Ru(0001), with a quarter layer of O in hcp hollows (2×2)", "note": "1s of N in triazole, bonded to H, C and N; counted from free triazole's N bonded to H, C and N; its sort is unchecked against measurements", "r²SCAN": -1.6, "RPBE": -1.74, "PBEsol": -1.6}], "agreement": {"margin": 0.1, "all methods": {"on_each_member's_sign": {"agree": 2, "disagree": 0}, "on_each_pair's_order": {"agree": 1, "disagree": 0}}, "RPBE against r²SCAN": {"on_each_member's_sign": {"agree": 2, "disagree": 0}, "on_each_pair's_order": {"agree": 1, "disagree": 0}, "mean_difference": -0.16, "mean_absolute_difference_as_percent_of_the_mean_size": 10.7, "mean_absolute_difference_in_changes_between_members_as_percent_of_their_mean_size": 18.2}, "PBEsol against r²SCAN": {"on_each_member's_sign": {"agree": 2, "disagree": 0}, "on_each_pair's_order": {"agree": 1, "disagree": 0}, "mean_difference": -0.025, "mean_absolute_difference_as_percent_of_the_mean_size": 1.7, "mean_absolute_difference_in_changes_between_members_as_percent_of_their_mean_size": 22.7}}}, {"quantity": "shift from free triazole's N bonded to 2 C, in eV", "methods_and_checks": ["Plane-wave PAW DFT in VASP 6.6.1, as the difference of total energies with and without a core hole, corrected on a surface for the hole's periodic images. Each functional takes the same structure, which r²SCAN+rVV10 in our DFT code relaxed, mostly from a learned potential's proposal. Each element's binding energies are tied to one measured line, so the functionals' agreement on their size shows little, and it's their changes between members that test them. The runs have a frozen core, and on our test molecules r²SCAN's 2p shifts of Al, Si, P and S were on average 6 to 7% larger than all-electron PySCF's, by up to 0.6 eV, and some metals' were off by as large a share or more. A small shift whose initial- and final-state parts nearly cancel can be off by a larger one. A member with unlike atoms of an element gives the sort that its note names. Unless the quantity names an element, that atom can be of another element from one member to the next, as the one that binds comes first. Outside metals each face has its own zero, its vacuum level, so a change of binding energy between faces includes that of their potentials, and spectra wouldn't show it as it stands. Members can differ in their site and coverage, and their own records have the known errors."], "members": [{"member": "Mo(110), with half a layer of O in threefold hollows (2×1)", "note": "1s of N in triazole, bonded to 2 C; counted from free triazole's N bonded to 2 C; its sort is unchecked against measurements", "r²SCAN": -0.8, "RPBE": -0.97, "PBEsol": -0.87}, {"member": "Ru(0001), with a quarter layer of O in hcp hollows (2×2)", "note": "1s of N in triazole, bonded to 2 C; counted from free triazole's N bonded to 2 C; its sort is unchecked against measurements", "r²SCAN": -0.97, "RPBE": -1.09, "PBEsol": -0.99}], "agreement": {"margin": 0.1, "all methods": {"on_each_member's_sign": {"agree": 2, "disagree": 0}, "on_each_pair's_order": {"agree": 1, "disagree": 0}}, "RPBE against r²SCAN": {"on_each_member's_sign": {"agree": 2, "disagree": 0}, "on_each_pair's_order": {"agree": 1, "disagree": 0}, "mean_difference": -0.145, "mean_absolute_difference_as_percent_of_the_mean_size": 16.4, "mean_absolute_difference_in_changes_between_members_as_percent_of_their_mean_size": 29.4}, "PBEsol against r²SCAN": {"on_each_member's_sign": {"agree": 2, "disagree": 0}, "on_each_pair's_order": {"agree": 1, "disagree": 0}, "mean_difference": -0.045, "mean_absolute_difference_as_percent_of_the_mean_size": 5.1, "mean_absolute_difference_in_changes_between_members_as_percent_of_their_mean_size": 29.4}}}, {"quantity": "shift from the substrate's own line, of a surface atom that the species has changed, in eV", "methods_and_checks": ["Plane-wave PAW DFT in VASP 6.6.1, as the difference of total energies with and without a core hole, corrected on a surface for the hole's periodic images. Each functional takes the same structure, which r²SCAN+rVV10 in our DFT code relaxed, mostly from a learned potential's proposal. Each element's binding energies are tied to one measured line, so the functionals' agreement on their size shows little, and it's their changes between members that test them. The runs have a frozen core, and on our test molecules r²SCAN's 2p shifts of Al, Si, P and S were on average 6 to 7% larger than all-electron PySCF's, by up to 0.6 eV, and some metals' were off by as large a share or more. A small shift whose initial- and final-state parts nearly cancel can be off by a larger one. A member with unlike atoms of an element gives the sort that its note names. Unless the quantity names an element, that atom can be of another element from one member to the next, as the one that binds comes first. Outside metals each face has its own zero, its vacuum level, so a change of binding energy between faces includes that of their potentials, and spectra wouldn't show it as it stands. Members can differ in their site and coverage, and their own records have the known errors."], "members": [{"member": "Mo(110), with half a layer of O in threefold hollows (2×1)", "note": "3d5/2 of surface Mo bonded to O and 10 Mo, and to N of the species; its sort is unchecked against measurements", "r²SCAN": 0.31, "RPBE": 0.25, "PBEsol": 0.26}, {"member": "Ru(0001), with a quarter layer of O in hcp hollows (2×2)", "note": "3d5/2 of surface Ru bonded to 9 Ru, and to N of the species; its sort is unchecked against measurements", "r²SCAN": -0.26, "RPBE": -0.24, "PBEsol": -0.22}], "agreement": {"margin": 0.1, "all methods": {"on_each_member's_sign": {"agree": 2, "disagree": 0}, "on_each_pair's_order": {"agree": 1, "disagree": 0}}, "RPBE against r²SCAN": {"on_each_member's_sign": {"agree": 2, "disagree": 0}, "on_each_pair's_order": {"agree": 1, "disagree": 0}, "mean_difference": -0.02, "mean_absolute_difference_as_percent_of_the_mean_size": 14.0, "mean_absolute_difference_in_changes_between_members_as_percent_of_their_mean_size": 14.0}, "PBEsol against r²SCAN": {"on_each_member's_sign": {"agree": 2, "disagree": 0}, "on_each_pair's_order": {"agree": 1, "disagree": 0}, "mean_difference": -0.005, "mean_absolute_difference_as_percent_of_the_mean_size": 15.8, "mean_absolute_difference_in_changes_between_members_as_percent_of_their_mean_size": 15.8}}}]}